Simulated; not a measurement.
{"formula": "Ag6MgF8", "space_group": "R-3", "property": "lattice thermal conductivity", "of": {"temperature_K": 300}, "method": {"name": "the phonons' Boltzmann equation with three-phonon, four-phonon and isotope scattering, and wave-like tunnelling between branches, on forces from r²SCAN", "program": "The DFT code, phono3py 4.13 and FourPhonon 1.3, with our own scripts for the force constants", "known_error": "In our tests near 300 K, some in PBEsol, crystals that were too anharmonic for this method or had imaginary modes came out at 0.3 to 4 times the measured value."}, "notes": ["The crystal is taken as perfectly ordered, and any mixing of its elements on one kind of site, as in a solid solution, would usually lower the conductivity, and greatly if their masses differ widely.", "An element's sites are numbered in the order in which the structure lists them.", "Wavevectors q are in the reciprocal axes of the conventional cell.", "The remaining notes are on the crystal's structure and ground state.", "r²SCAN puts Cu's and Ag's filled d levels too high, so such a compound's gap is typically 1 to 2 eV too narrow, and can close."], "caution": "Some of these results are doubtful; see the notes after them.", "values": {"conductivity_W_per_m_K": null}, "structure": {"cell": {"a": 7.069, "c": 14.085}, "sites": [["Ag", "18f", 0.0004, 0.4228, 0.9063], ["Mg", "3a", 0, 0, 0], ["F", "6c", 0, 0, 0.3508], ["F", "18f", 0.0296, 0.7875, 0.9191]], "relaxed_in": "r²SCAN", "starting_structure": "a calculated one from the Alexandria database"}, "ground_state": {"method": "r²SCAN", "program": "dft", "energy_above_hull_meV_per_atom": 24, "magnetic_order": "none"}, "notes_on_the_results": {"notes": ["The conductivity isn't settled, since in displacements as large as thermal motion's at 300 K the cubic forces are 30.5% of the harmonic ones, and we trust force constants of the lattice at rest only up to 30%. The fitted force constants give no imaginary phonon.", "Its phonons' widths are on average 15.8% of their frequencies, counting none as over 100%, where we trust this perturbation theory only up to 8%. The solution itself came to 0.75 W/(m K), as a mean over directions. That and the figures below may be far off, and count as no values. In our tests, crystals that were too anharmonic mostly came out at 0.4 to 0.9 times their measured conductivities, but CuI at 4 times. The force constants were fitted to the forces in 92 randomly displaced supercells, with Born charges found by perturbation theory with r²SCAN.", "By direction, the solution came to 0.73 W/(m K) in the plane of a and b, and 0.78 along c.", "The heat capacity is 2.82 MJ/(m³ K). In displacements as large as classical thermal motion's, the cubic forces are 30% of the harmonic ones. The strongest bonds set that figure, which says little of a loosely held atom. Over all the modes, most of which carry little heat, the phonons' widths are on average 15.8% of their frequencies. Four-phonon collisions make 25% of the scattering of those that carry the heat.", "Half of the heat is carried by phonons below 34 cm⁻¹, and nine tenths below 217, in a spectrum that reaches 470 and whose widest gap runs from 341 to 415. Half is carried by free paths of over 1.9 nm, in modes that hold 1.3% of the heat capacity. Half is carried by phonons that are faster than 1.4 km/s, and half by those that live longer than 1.4 ps. These medians follow whichever modes still carry the heat, so more scattering can raise them.", "By frequency, in steps of 50 cm⁻¹ from zero, the shares of the heat are 59, 16, 6, 7, 4 and 3%, with 4% above 300. By branch, counted from the lowest at each wavevector, the first 6 carry 22, 23, 11, 3, 1 and 1%, and the other 39 together 39%.", "These are the 8 modes with the largest shares of the heat on this mesh of 441 wavevectors, each with its number of equivalent wavevectors, its frequency, speed and lifetime, and their joint share: branch 2 at q = (1/7, 0, 0), ×6, 15 cm⁻¹, 2.1 km/s, 7.4 ps, 5.3%; branch 3 at q = (1/7, 0, 0), ×6, 29 cm⁻¹, 3.4 km/s, 2.8 ps, 5.3%; branch 1 at q = (1/7, 0, 0), ×6, 11 cm⁻¹, 1.8 km/s, 10.0 ps, 5.3%; branch 3 at q = (0, 0, 1/3), ×2, 31 cm⁻¹, 3.7 km/s, 4.6 ps, 3.9%; branch 1 at q = (1/7, 0, 1/3), ×6, 18 cm⁻¹, 1.7 km/s, 6.4 ps, 2.7%; branch 2 at q = (0, 1/7, 1/3), ×6, 18 cm⁻¹, 1.7 km/s, 6.2 ps, 2.7%; branch 2 at q = (1/7, 0, 1/3), ×6, 20 cm⁻¹, 1.9 km/s, 4.5 ps, 2.4%; branch 2 at q = (1/7, 1/7, 0), ×6, 25 cm⁻¹, 1.9 km/s, 3.3 ps, 1.6%. The modes nearest Γ also stand for the longer waves that the mesh misses, so their shares, and those of the lowest frequencies, depend on the mesh. The four-phonon rates are sampled at random, so the lifetime and share of a mode that is scattered mostly that way can be far off.", "It would be 14% higher without four-phonon scattering, the same with one isotope of each element, and the same by relaxation times. Tunnelling between modes gives 61% of it, or 0.46 W/(m K), which is left out of the shares of the heat above. Our own correction for the longest sound waves, which phono3py's mesh samples poorly, gives 5% of the conductivity. In grains of 100 nm, whose walls scatter every phonon, it is 0.73 W/(m K), or 97% as much. That includes 0.46 W/(m K) of tunnelling, which was calculated again with the walls' scattering added to the modes' widths. Of the heat in those grains, tunnelling aside, half is carried below 37 cm⁻¹ and nine tenths below 224, and the lowest three branches carry 54%. With tunnelling, the conductivity within such a grain is 0.71 W/(m K) along a, 0.71 along b and 0.76 along c. Tunnelling isn't calculated again for the mean values without four-phonon scattering and with one isotope of each element, but is held at 0.46 W/(m K).", "By the fitted force constants, the lowest optical mode at Γ is 41 cm⁻¹, moving the atoms mostly perpendicular to c, with 87% of its kinetic energy on Ag and 13% on F (11% on F1); and the lowest mode of the waves that double the cell, at q = (1/2, 0, 1/2), is 36 cm⁻¹, with 89% of its kinetic energy on Ag. Under 40 cm⁻¹ the fit can be off by tens of cm⁻¹, and can hide a weak instability. A mode can be low because its atoms are heavy, so these shares needn't show which atom is held most loosely.", "At 300 K its phonons are strongly damped. Heat then also shifts their frequencies, which is left out, and can change the value by a third or more.", "A separate calculation of its harmonic spectrum, by frozen waves, found no imaginary mode at its own wavevectors."]}, "run_times": {"this_property": ["Drawing of randomly displaced supercells: 1 s on 4 vCPUs (AMD EPYC).", "r²SCAN single point, 94 runs: from 9 s (45 atoms, 12 k-points) to 30 s (75 atoms, 16 k-points) on 16 vCPUs (AMD EPYC), summing to 26 min.", "r²SCAN single point, 2 runs (45 atoms, 9 k-points): 26 to 27 s each on 4 vCPUs (AMD EPYC).", "r²SCAN DFPT permittivity and Born charges with their ground state (15 atoms, 5×5×5 k-mesh, further k-points of its own for the field's response): 70 s on 16 vCPUs (AMD EPYC).", "phono3py and FourPhonon, phonon Boltzmann transport with three-phonon scattering and randomly sampled four-phonon processes, after a fit of force constants to given forces (15 atoms, 441 three-phonon q-points): 4.4 min on 16 vCPUs (AMD EPYC).", "Together these used 8.4 vCPU-hours."]}}